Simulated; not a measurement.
{"formula": "Rb3Sb", "space_group": "P6_3/mmc", "property": "point defect", "of": {"defect": "Sb vacancy"}, "method": {"name": "DD-RSH-CAM supercell at one k-point, with the atoms held where r²SCAN+rVV10 left them after a search in PBEsol, and corrected for its size", "program": "VASP 6.6.1, with our DFT code for the band gap and the permittivities, and pydefect 0.10.1 for the correction", "known_error": "Seven anion vacancies' levels were 0.2 eV from measured ones on average."}, "notes": ["Charges from +3 to +1 were calculated, in a supercell of 48 atoms whose images lie 10.9 Å apart. There, at one mean-value k-point, away from Γ, VASP relaxed five defect structures with PBEsol, and then, with r²SCAN+rVV10, the best at each charge that the defect held. A relaxation stops, often at its first step in the second functional, once it is predicted to gain under 4 meV more in the first or 8 meV in the second, and that gain is counted. One that runs out of steps may have up to 50 meV left. The size correction (after Kumagai and Oba) uses a static permittivity of 9.8 to 15.9 by axis.", "A shallow level's depth isn't the hybrid's own, since the model takes its mass and permittivity from the study in r²SCAN."], "caution": "Some of these results are doubtful; see the notes after them.", "values": {"host_band_gap_eV": 1.01, "stable_charges": [2, 1, 0], "further_charges_may_be_stable": true, "transition_levels": [{"charges": "+2/+1", "above_valence_band_eV": 0.36, "below_conduction_band_eV": 0.66}, {"charges": "+1/0", "above_valence_band_eV": 0.99, "below_conduction_band_eV": 0.02, "kind": "shallow donor"}]}, "structure": {"cell": {"a": 6.306, "c": 11.124}, "sites": [["Rb", "2b", 0, 0, 0.25], ["Rb", "4f", "1/3", "2/3", 0.5837], ["Sb", "2c", "1/3", "2/3", 0.25]], "relaxed_in": "r²SCAN+rVV10", "starting_structure": "a calculated one from the Materials Project"}, "ground_state": {"method": "r²SCAN+rVV10", "program": "our DFT code", "energy_above_hull_meV_per_atom": 0, "magnetic_order": "none"}, "notes_on_the_results": {"notes": ["VASP then ran DD-RSH-CAM on three of the defect's structures and on the perfect cell, with the atoms held. Those are the states that were stable in r²SCAN or might become so, and the hybrid hasn't tested any other charge. The valence-band top is the perfect cell's highest level, moved by r²SCAN's step from its k-point to the true top, and the gap of 1.0 eV is DD-RSH-CAM's by our DFT code. These values leave out spin–orbit coupling, which narrows the ground state's gap by 0.03 eV. DD-RSH-CAM's share of exact exchange falls from 100% at short range to 16% at long range, which is the inverse of the crystal's electronic permittivity, and is half way between at 0.5 Å.", "As the Fermi level rises through the gap, the defect's charge goes from +2 to +1, then 0. (+2/+1) lies 0.36 eV above the valence-band top and 0.66 eV below the conduction-band bottom. (+1/0) is shallow: no supercell had that charge, and a hydrogen-like model with a calculated band mass of 0.17 free-electron masses binds it by roughly 0.017 eV. No negative state was found to be stable in the gap.", "Counting from the valence-band top, the study from r²SCAN+rVV10's energies, in HSE06's gap of 0.6 eV, has (+2/+1) at 0.21 eV; (+1/0) shallow, about 0.017 eV from the conduction-band bottom by a hydrogen-like model. That puts (+2/+1) 0.44 eV below HSE06's conduction-band bottom.", "At a charge of +2, with one unpaired electron, its 11 nearest Rb (at first 3.64 to 4.08 Å away) move by up to 0.5 Å outwards and 0.2 Å inwards. At a charge of +1, its 11 nearest Rb (at first 3.64 to 4.08 Å away) move by up to 0.4 Å outwards and 0.3 Å inwards.", "No run was made at a charge of 0, so a deeper state there isn't ruled out. No run was made at a negative charge, since the search stops where PBEsol shows no level of the defect's own for more electrons, so such a state isn't ruled out.", "Another form of this crystal is 3 meV per atom lower, so this one may be unstable to a distortion that this supercell can't hold.", "The remaining notes are on the crystal's structure and ground state.", "In r²SCAN+rVV10, a gap as narrow as this crystal's is often half the real one, or less."]}, "run_times": {"this_property": ["Our DFT code, r²SCAN DFPT permittivity and Born charges with their ground state (8 atoms, 144 k-points, further k-points of its own for the field's response): 53 s on 16 vCPUs (AMD EPYC).", "Our DFT code, RPA@r²SCAN dielectric matrix at one q-point with its ground state (8 atoms, 4 k-points, 1,598 empty bands, 150 eV screening cutoff): 35 s on 16 vCPUs (AMD EPYC).", "Our DFT code, DD-RSH-CAM single point (8 atoms, 75 k-points): 51 s on 16 vCPUs (AMD EPYC).", "Our DFT code, DD-RSH-CAM's screened stand-in single point with band energies (8 atoms, 75 k-points, bands at 3 k-points): 86 s on 16 vCPUs (AMD EPYC).", "Our DFT code, r²SCAN single point, 2 runs (8 atoms): 7 s (32 k-points) and 16 s (144 k-points) on 4 vCPUs (AMD EPYC).", "Our DFT code, r²SCAN single point with band energies, 2 runs (8 atoms, 75 k-points): 15 s (bands at 39 k-points) and 23 s (bands at 56 k-points) on 4 vCPUs (AMD EPYC).", "Our DFT code, HSE06 single point with band energies (8 atoms, 75 k-points, bands at 3 k-points): 1.8 min on 16 vCPUs (AMD EPYC).", "Our DFT code, r²SCAN single point with band energies (8 atoms, 75 k-points, bands at 4 k-points): 8 s on 4 vCPUs (AMD EPYC).", "Our DFT code, r²SCAN DFPT Γ-point phonons, permittivity and Born charges with their ground state (8 atoms, 144 k-points, further k-points of its own for the field's response): 70 s on 16 vCPUs (AMD EPYC).", "Our DFT code, r²SCAN DFPT Γ-point phonons with their ground state (8 atoms, 600 k-points): 84 s on 16 vCPUs (AMD EPYC).", "pydefect, finite-size charge corrections, 11 runs: 2 to 4 s each on 4 vCPUs (Intel Xeon), summing to 25 s.", "Its runs, timed or not, include those on the perfect crystal, and the semilocal search for the defect's structures."]}}